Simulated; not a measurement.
{"material": "amorphous Hf₂Si₂O₅N₂", "defect": "La in place of Hf", "method": "These results are calculated by density functional theory, in the hybrid HSE06 unless a key names another functional. The film is modelled by 6 periodic cells, with no surface, which were chosen from 12 for a low energy, a wide gap and few dangling bonds. First the learned potential PET-MAD-S 1.6 quenched them from the melt at about 70 K/ps, with springs to keep hot anions from pairing. r²SCAN then aged each by keeping whichever of over 100 local disturbances lowered it, and r²SCAN+rVV10 relaxed it to zero stress. Plain r²SCAN then relaxed its atoms once more. Each site is a random Hf atom of a cell. The film only relaxes about the defect, and isn't melted or annealed with it, so an impurity that was there during growth may be bonded otherwise. Our plane-wave PAW DFT code relaxed each charge at fixed volume and spin, first in r²SCAN (500 eV) from distorted starts and from the neighbouring charges' structures, and then in HSE06 (450 eV) from the best of those, at Γ. Spin–orbit coupling and zero-point motion are left out. Charged cells have Kumagai and Oba's correction, and vertical levels that of Gake et al., both in our own code, with the film's dielectric constants from perturbation theory in r²SCAN, at Γ in one to three of its cells.", "known_error": "In our tests, mostly on vacancies, H and main-group guests in oxides and nitrides, a site's thermodynamic level in HSE06 moved by 0.05 eV in VASP at the same structures (root mean square), by 0.2 in a cell four times as large, and by 0.2 with 60% more starts, which moved a mean of six sites by 0.1. Most hardly moved, and a few by 1 eV or more. Those starts moved HSE06's vertical levels by 0.4 eV, and formation energies in both HSE06 and r²SCAN by 0.2, apart from two sites in Si₃N₄. Where we compared them, HSE06's gaps of such cells lay from about 1.5 eV under measured ones (SiO₂ and AlN) to about 1 over (Nb₂O₅), so whether a level near an edge is in a real film's gap isn't settled.", "check_against_measurements": "We found no measured level of an identified defect in an amorphous nitride. In HSE06, eleven vertical levels in amorphous oxides were 0.9 eV from measured absorption, photoemission and detrapping energies (root mean square), which misses our bar of 0.6, though an absorption also has the attraction that these leave out. The error in a change was 1.2 eV, against 2.1 for predicting none. HSE06's thermodynamic levels in two silicate glasses failed against redox potentials in melts: under 80% of pairs were in order, and changes were worse than predicting none. A melt compensates each charge and these cells don't, and the errors follow the defect's charge, by about 1 eV for each unit.", "definitions": "A level is the Fermi level at which two relaxed charges are equal in energy, whatever barrier lies between them. A vertical level keeps the atoms of its first charge, and has no attraction between electron and hole. Each method's edges are its own highest filled and lowest empty levels of the same cell with nothing added. They can be tail states, and they and the film's own traps can lie on the miscoordinated atoms that a fast quench leaves. U is the level at which a charge gains an electron less that at which it loses one. It is given only at sites where every carrier is on or beside the defect, and the spin on the La changes in both steps with no bond between anions made or broken, so its mean needn't be the difference of the mean levels. A carrier counts as spread if under about half of it lies in a sphere of 15 atoms' volume. So small a cell can't hold a shallow, hydrogen-like state. A state with no unpaired electron is spin-restricted. Each method has its own state of each charge, which is the lowest that it found, except that one with a spread carrier has to be 0.7 eV lower to count, and one with a carrier trapped elsewhere 0.5 eV. Charges that weren't tried can be lower, as the film itself can trap further carriers. A bond is any contact within 0.45 Å of the covalent radii's sum that no third atom bridges at over 80°. Formation energies have the Fermi level at the method's own valence edge, and exchange atoms with double hcp La and hcp Hf. They leave out what the glass itself gained, where undoing the defect shows a gain. If the La held all the change, its formal valence would be the charge plus 4. An atom's spin or share is that in its Voronoi cell.", "charges_tried": ["0", "−1"], "site": "5 of 6", "place_angstrom": [1.08, 6.0, 3.4], "bonds_of_the_Hf_that_was_there_in_r2scan": "O at 2.08, N at 2.15, O at 2.18, N at 2.19, O at 2.23, O at 2.29, O at 2.31 Å", "the_host_cells_atoms_by_number_of_bonds_in_r2scan": {"Hf": {"4": 2, "5": 2, "6": 10, "7": 6}, "N": {"3": 11, "4": 8, "5": 1}, "O": {"2": 23, "3": 24, "4": 3}, "Si": {"4": 20}}, "structure_before_relaxing_made_from_the_r2scan_host": {"lattice_angstrom": [[10.618, -0.481, -0.106], [-0.513, 11.614, -0.284], [-0.089, -0.256, 11.61]], "positions_angstrom": {"Hf1": [6.09, 10.87, 4.7], "Hf2": [5.88, 0.7, 11.68], "Hf3": [9.76, 3.67, 6.21], "Hf4": [1.76, 4.45, 9.17], "Hf5": [2.47, 8.96, 8.69], "Hf6": [9.91, 1.91, 2.24], "Hf7": [1.46, 0.13, 4.27], "Hf8": [2.86, 9.08, 4.97], "Hf9": [1.27, 7.53, 0.09], "Hf10": [4.61, 1.4, 3.72], "Hf11": [6.99, 8.47, 8.68], "Hf12": [9.9, 6.25, 8.95], "Hf13": [1.81, 0.58, 9.73], "Hf14": [5.32, -0.4, 8.41], "Hf15": [8.43, -0.03, 9.3], "Hf16": [5.89, 6.72, 4.88], "Hf17": [1.42, 6.44, 6.51], "Hf18": [10.07, 9.62, 10.82], "Hf19": [10.38, 9.17, 7.0], "N20": [6.14, 7.63, 6.65], "N21": [10.36, 0.13, 10.39], "N22": [6.43, 0.44, 9.86], "N23": [4.68, 5.22, 5.79], "N24": [2.71, 1.22, 2.49], "N25": [1.7, 9.86, 3.48], "N26": [3.56, 3.17, 3.98], "N27": [1.33, 4.07, 2.5], "N28": [8.08, 9.82, 10.1], "N29": [0.23, 5.09, 7.69], "N30": [3.77, 3.9, 9.77], "N31": [4.62, 10.05, 6.0], "N32": [8.84, 2.13, 9.4], "N33": [4.44, 7.88, 3.98], "N34": [3.41, 7.6, 6.94], "N35": [6.13, 10.68, 0.53], "N36": [3.26, 1.52, 11.28], "N37": [-0.24, 3.24, 0.46], "N38": [10.15, 5.33, 4.83], "N39": [0.63, 1.97, 3.83], "O40": [10.26, 7.29, 3.1], "O41": [2.8, 5.41, 7.72], "O42": [8.35, 2.83, 2.98], "O43": [2.47, 7.1, 2.05], "O44": [5.02, 6.34, 1.87], "O45": [7.47, 2.22, 0.49], "O46": [5.77, 5.27, 11.04], "O47": [8.82, 7.84, 8.15], "O48": [6.4, 3.51, 9.19], "O49": [4.63, 1.17, 7.47], "O50": [4.69, 9.06, 8.51], "O51": [9.15, 0.14, 1.98], "O52": [9.87, 9.94, 2.9], "O53": [4.3, 8.8, 1.39], "O54": [5.83, 2.0, 2.27], "O55": [2.04, 4.97, 5.07], "O56": [7.78, 6.66, 4.2], "O57": [4.47, 3.91, 0.88], "O58": [8.12, 3.71, 7.21], "O59": [2.02, 1.0, 7.81], "O60": [5.23, 5.86, 8.55], "O61": [1.74, 7.43, 4.76], "O62": [2.45, 8.1, 10.43], "O63": [8.56, 4.93, 9.47], "O64": [5.99, 1.1, 5.02], "O65": [6.79, 4.5, 1.77], "O66": [2.13, 4.4, -0.09], "O67": [7.2, 9.95, 3.24], "O68": [10.13, 1.73, 6.39], "O69": [0.36, 5.96, 1.21], "O70": [8.37, 9.26, 0.91], "O71": [1.72, 9.71, 6.63], "O72": [3.01, 10.9, 9.09], "O73": [3.08, 0.7, 5.34], "O74": [7.27, -1.31, 8.09], "O75": [9.26, 10.97, 7.5], "O76": [0.87, 5.91, 10.16], "O77": [10.39, 10.8, 5.43], "O78": [0.55, 10.12, 9.12], "O79": [3.05, 3.07, 6.58], "O80": [-0.44, 8.03, 10.62], "O81": [4.67, 10.92, 3.02], "O82": [0.99, 2.65, 9.65], "O83": [9.69, 7.99, 5.55], "O84": [0.76, 7.8, 7.92], "O85": [1.76, -0.21, 0.22], "O86": [0.51, 9.14, 1.12], "O87": [6.41, 8.04, 10.59], "O88": [8.33, -0.1, 5.69], "O89": [3.76, 11.34, 0.65], "Si90": [7.13, 2.93, 1.91], "Si91": [9.35, 6.81, 4.5], "Si92": [3.2, 1.47, 6.83], "Si93": [5.55, 5.13, 0.95], "Si94": [10.17, 1.83, 10.39], "Si95": [4.04, 7.54, 2.38], "Si96": [8.38, 10.25, 2.23], "Si97": [0.35, 9.21, 2.73], "Si98": [4.81, 8.63, 6.88], "Si99": [9.75, 0.18, 6.35], "Si100": [8.0, 3.52, 8.86], "Si101": [7.07, 9.29, 11.37], "Si102": [0.84, 4.42, 0.93], "Si103": [4.27, 6.06, 7.24], "Si104": [4.78, 10.32, 1.49], "Si105": [3.4, 3.22, 11.27], "Si106": [2.08, 2.71, 3.21], "Si107": [3.43, 4.12, 5.36], "Si108": [5.3, 4.61, 9.61], "Si109": [2.92, 0.67, 0.92], "La110": [1.08, 6.0, 3.4]}}, "gap_in_hse06_ev": 4.62, "gap_in_r2scan_ev": 3.65, "levels": [{"charges": "0/−1", "above_valence_edge_in_hse06_ev": 0.63, "below_conduction_edge_in_hse06_ev": 3.99, "above_valence_edge_in_r2scan_ev": 0.11, "notes_on_hse06": ["Here the spin changes on the atoms beside the La, and hardly on the La itself."]}], "vertical_levels": [{"from_charge": "0", "to_charge": "−1", "above_valence_edge_in_hse06_ev": 1.94, "below_conduction_edge_in_hse06_ev": 2.68}], "states_in_hse06": [{"charge": "0", "unpaired_electrons": 1, "carriers": "on or beside the defect", "lowest_of_the_charges_tried_at_fermi_levels": "below 0.63 eV", "formation_energy_in_r2scan_ev": 1.73, "bonds_of_the_added_La": "O at 2.31, O at 2.41, N at 2.42, O at 2.45, O at 2.46, O at 2.57, N at 2.68 Å", "atoms_with_most_spin": [{"atom": "N38", "spin": 0.83, "from_the_added_atom_angstrom": 2.7, "bonds": "Si at 1.75, Hf at 2.20, La at 2.68 Å"}], "other_minima": [{"uncorrected_energy_over_this_in_hse06_ev": -0.17, "unpaired_electrons": 1, "carriers": "some trapped elsewhere in the film"}, {"uncorrected_energy_over_this_in_hse06_ev": -0.11, "unpaired_electrons": 1, "carriers": "some trapped elsewhere in the film"}], "unpaired_electrons_tried_in_either_method": [1], "starts": {"HSE06": 3, "r²SCAN": 10}, "largest_force_ev_per_angstrom": 0.024, "relaxed_positions_of_atoms_that_moved_over_0.15_angstrom": {"Hf16": [5.71, 6.62, 4.74], "Hf17": [1.6, 6.45, 6.71], "N20": [5.91, 7.4, 6.63], "N26": [3.41, 3.22, 4.01], "N27": [1.2, 3.83, 2.3], "N33": [4.17, 7.75, 3.96], "N37": [-0.36, 3.26, 0.3], "N38": [9.78, 5.36, 4.88], "O40": [10.07, 7.4, 3.12], "O41": [3.01, 5.43, 7.83], "O43": [2.62, 7.21, 1.66], "O44": [5.16, 6.4, 1.97], "O45": [7.32, 2.32, 0.4], "O47": [8.72, 7.72, 8.18], "O51": [9.24, 0.15, 1.76], "O53": [4.59, 8.88, 1.45], "O55": [1.88, 4.89, 5.33], "O56": [7.61, 6.77, 4.13], "O57": [4.4, 4.06, 0.96], "O60": [5.38, 5.86, 8.6], "O61": [1.46, 7.53, 5.05], "O67": [7.21, 10.18, 3.22], "O69": [0.39, 5.94, 0.99], "O76": [1.01, 5.96, 10.07], "O83": [9.49, 8.07, 5.58], "Si91": [9.17, 6.95, 4.48], "Si102": [0.78, 4.38, 0.77], "Si103": [4.47, 6.14, 7.24], "Si107": [3.31, 4.08, 5.46], "La110": [1.23, 6.04, 3.3]}}, {"charge": "−1", "unpaired_electrons": 0, "lowest_of_the_charges_tried_at_fermi_levels": "above 0.63 eV", "formation_energy_in_r2scan_ev": 1.84, "correction_included_in_hse06_ev": 0.14, "bonds_of_the_added_La": "O at 2.30, O at 2.41, N at 2.43, O at 2.47, O at 2.51, N at 2.51, O at 2.52 Å", "unpaired_electrons_tried_in_either_method": [0], "starts": {"HSE06": 2, "r²SCAN": 8}, "largest_force_ev_per_angstrom": 0.012, "relaxed_positions_of_atoms_that_moved_over_0.15_angstrom": {"Hf11": [6.89, 8.34, 8.75], "Hf16": [5.77, 6.65, 4.81], "N20": [5.9, 7.42, 6.68], "N27": [1.22, 3.81, 2.27], "N32": [8.82, 2.01, 9.28], "N37": [-0.35, 3.25, 0.29], "N38": [10.0, 5.48, 5.12], "O40": [10.05, 7.42, 3.21], "O43": [2.58, 7.21, 1.77], "O45": [7.33, 2.3, 0.38], "O47": [8.57, 7.49, 8.27], "O51": [9.21, 0.15, 1.79], "O53": [4.54, 8.85, 1.42], "O55": [1.9, 4.87, 5.3], "O56": [7.67, 6.74, 4.28], "O61": [1.61, 7.55, 4.94], "O63": [8.72, 4.76, 9.67], "O67": [7.19, 10.12, 3.21], "O69": [0.37, 5.92, 0.97], "O76": [1.06, 5.99, 10.1], "O83": [9.49, 8.18, 5.64], "O87": [6.29, 8.08, 10.68], "Si91": [9.24, 6.92, 4.65], "Si102": [0.79, 4.37, 0.75]}}]}